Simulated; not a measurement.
{"material": "AuSb₂ on 4H-SiC(000-1)", "family": "contacts to silicon carbide", "design": {"semiconductor": "4H-SiC", "face": "(000-1)", "contact": "AuSb2"}, "name": "AuSb₂ on 4H-SiC(000-1)", "semiconductor": "4H-SiC", "semiconductor_face": "(000-1)", "contact": "AuSb2", "contact_structure": "relaxed from COD 9016730", "contact_space_group": "Pa-3", "spin": "none, so any magnetic order is left out", "terminating_element": null, "segregated_element": null, "method": "Periodic cells of alternating semiconductor and contact, each with two interfaces and its own orientation of the contact, which takes the strain. The learned potential PET-MAD chose each cell's endings and arrangement. Our DFT code then relaxed all but the semiconductor's middle in r²SCAN (PAW, 480 eV). A barrier joins r²SCAN's Fermi level to the bulk's HSE06 band edges through the electrostatic potential in that middle, with spin–orbit coupling in the valence edge. It is the named face's, and the interface energy is the mean of that face's and the opposite one's. The interface energy is against the bulk semiconductor and the strained contact, whose strain energy is the learned potential's, at the chemical potentials given, which are in the middle of any range that is left free, and against the pure element for any added atoms. That with no reservoir has each cell at the potentials that favour it least, of those that the two crystals allow. A relaxation has settled once its forces are under 0.12 eV/Å and the next step promises under 0.03 eV, or once they are under 0.35 eV/Å and two steps have gained under 0.03 eV.", "check_against_measurements": {"summary": "This method failed its comparison with measurements on such contacts. Against 8 published barriers of cleanly laid or reacted contacts on bare 6H-SiC, it was 0.39 eV off (root mean square), and 0.18 eV too high on average. Seven more, on oxygen-covered 3C-SiC, were 0.71 eV too low. Over all 15, the difference between two contacts was 0.51 eV off, which is worse than the 0.41 eV of predicting none, and had the right sign in only 12 of 23 pairs that differ by 0.2 eV or more. Most compounds, and interface energies, are unchecked. The calculated gaps are 0.11 to 0.14 eV under the measured ones in Hara's thesis (Kyoto University). So these values are this method's, and aren't known to be a real contact's.", "properties": {}}, "notes": ["with one cell, the barrier is that of the arrangement found, and another search could give a different one", "on this polar face the barrier is rough, as the potential's slope in the semiconductor's middle is followed in a straight line to the face", "every interface is clean and at 0 K; the search lets the outer 3 to 4 Å of each crystal mix, which for a reactive metal can take up most or all of the contact, as that may be only 11 Å thick", "the search is short and can miss the lowest arrangement, and the barriers have no image lowering or band bending", "the k-mesh is shifted to leave out the zone's centre, so states at a band's very edge aren't sampled; a negative barrier means that the Fermi level lies in the band, and its size is rough", "VASP supplied the band edges' small steps from the k-mesh to the true extrema, and the spin–orbit shift", "the search could add or remove outer atoms, so the element that meets the contact needn't be the one that usually ends this face"], "electron_barrier_eV": 1.21, "hole_barrier_eV": 1.93, "hse06_band_gap_eV": 3.14, "interface_energy_J_per_m2": 1.66, "interface_energy_with_no_reservoir_J_per_m2": 2.05, "values_are": "means over the cells", "cells_without_a_result": 0, "barrier_standard_error_eV": 0.27, "barrier_standard_error_is": "from the 0.27 eV by which such a contact's cells usually scatter", "chemical_potentials_against_the_elements_eV": {"Si": -0.36, "C": -0.36, "Au": -0.09, "Sb": -0.04}, "cells": [{"contact_face": "(111)", "contact_strains_percent": [-3.1, -3.1], "area_angstrom2": 73.7, "formula": "C72Au17Sb25Si81", "electron_barrier_eV": 1.21, "hole_barrier_eV": 1.93, "interface_energy_J_per_m2": 1.66, "rough_electron_barrier_at_the_opposite_face_eV": 1.54, "k_mesh": [4, 4, 1], "largest_force_eV_per_angstrom": 0.068, "relaxation_settled": true, "thickest_mixed_layer_angstrom": 0.0, "contact_atoms": 42, "contact_atoms_over_3.6_angstrom_from_the_semiconductors": 25, "structure_from_the_learned_potential": {"lattice_angstrom": [[9.227, 0.0, 0.0], [4.614, 7.991, 0.0], [-1.992, -3.161, 36.937]], "species": ["Sb", "Sb", "Sb", "Sb", "Sb", "Sb", "Sb", "Sb", "Au", "Au", "Au", "Au", "Au", "Si", "Si", "Si", "Si", "Si", "Si", "Si", "Si", "Si", "C", "C", "C", "C", "C", "C", "C", "C", "C", "Si", "Si", "Si", "Si", "Si", "Si", "Si", "Si", "Si", "C", "C", "C", "C", "C", "C", "C", "C", "C", "Si", "Si", "Si", "Si", "Si", "Si", "Si", "Si", "Si", "C", "C", "C", "C", "C", "C", "C", "C", "C", "Si", "Si", "Si", "Si", "Si", "Si", "Si", "Si", "Si", "C", "C", "C", "C", "C", "C", "C", "C", "C", "Si", "Si", "Si", "Si", "Si", "Si", "Si", "Si", "Si", "C", "C", "C", "C", "C", "C", "C", "C", "C", "Si", "Si", "Si", "Si", "Si", "Si", "Si", "Si", "Si", "C", "C", "C", "C", "C", "C", "C", "C", "C", "Si", "Si", "Si", "Si", "Si", "Si", "Si", "Si", "Si", "C", "C", "C", "C", "C", "C", "C", "C", "C", "Si", "Si", "Si", "Si", "Si", "Si", "Si", "Si", "Si", "C", "C", "C", "C", "C", "C", "C", "C", "C", "Si", "Si", "Si", "Si", "Si", "Si", "Si", "Si", "Si", "Au", "Au", "Au", "Au", "Sb", "Sb", "Sb", "Sb", "Sb", "Sb", "Sb", "Sb", "Au", "Au", "Au", "Au", "Sb", "Sb", "Sb", "Sb", "Sb", "Sb", "Sb", "Sb", "Au", "Au", "Au", "Au", "Sb"], "cartesian_positions_angstrom": [[9.984, 2.862, -15.645], [5.255, 2.826, -15.792], [13.64, 8.153, -15.55], [10.735, 8.118, -15.549], [3.116, 0.412, -13.002], [6.302, 5.382, -12.992], [12.036, 5.307, -12.986], [7.691, 2.409, -12.931], [4.762, 2.84, -12.944], [10.698, 2.711, -12.879], [4.662, 7.862, -12.853], [10.641, 7.874, -12.831], [9.143, 5.207, -12.742], [4.629, 2.687, -10.463], [1.54, 2.662, -10.429], [4.617, 7.976, -10.434], [3.081, 0.048, -10.386], [6.162, 5.336, -10.382], [10.757, 7.987, -10.418], [12.29, 5.322, -10.379], [9.222, 5.333, -10.356], [7.692, 2.64, -10.347], [3.078, 3.544, -9.782], [7.694, 6.246, -9.771], [9.23, 3.551, -9.765], [1.525, 0.895, -9.764], [4.611, 6.204, -9.77], [6.161, 3.558, -9.765], [4.627, 0.917, -9.77], [10.756, 6.216, -9.748], [7.69, 0.861, -9.755], [3.078, 3.547, -7.884], [1.532, 0.893, -7.876], [4.612, 6.213, -7.874], [6.152, 3.554, -7.872], [4.618, 0.902, -7.879], [7.692, 6.229, -7.867], [9.231, 3.554, -7.865], [7.69, 0.88, -7.869], [10.763, 6.218, -7.86], [7.691, 4.448, -7.258], [6.147, 7.107, -7.256], [4.612, 4.438, -7.255], [3.074, 1.777, -7.255], [10.768, 4.439, -7.253], [9.223, 1.777, -7.252], [9.228, 7.114, -7.251], [6.156, 1.779, -7.251], [12.304, 7.099, -7.247], [6.153, 1.778, -5.354], [7.689, 4.444, -5.355], [9.227, 7.109, -5.352], [9.227, 1.778, -5.354], [10.767, 4.439, -5.353], [12.304, 7.104, -5.351], [3.075, 1.778, -5.356], [4.613, 4.44, -5.355], [6.15, 7.105, -5.355], [7.69, 0.889, -4.722], [9.226, 3.554, -4.723], [10.764, 6.216, -4.723], [1.537, 0.889, -4.723], [3.076, 3.552, -4.723], [4.614, 6.216, -4.722], [4.613, 0.892, -4.722], [6.152, 3.554, -4.724], [7.689, 6.218, -4.724], [7.69, 0.888, -2.832], [9.227, 3.552, -2.832], [10.765, 6.215, -2.832], [1.538, 0.888, -2.832], [3.076, 3.552, -2.832], [4.614, 6.215, -2.832], [4.614, 0.888, -2.832], [6.152, 3.552, -2.832], [7.69, 6.215, -2.832], [0.0, 0.0, -2.209], [1.538, 2.664, -2.209], [3.076, 5.327, -2.209], [3.076, 0.0, -2.209], [4.614, 2.664, -2.209], [6.152, 5.327, -2.209], [6.152, 0.0, -2.209], [7.69, 2.664, -2.209], [9.227, 5.327, -2.209], [0.0, 0.0, -0.315], [1.538, 2.664, -0.315], [3.076, 5.327, -0.315], [3.076, 0.0, -0.315], [4.614, 2.664, -0.315], [6.152, 5.327, -0.315], [6.152, 0.0, -0.315], [7.69, 2.664, -0.315], [9.227, 5.327, -0.315], [7.69, 0.888, 0.315], [9.227, 3.552, 0.315], [10.765, 6.215, 0.315], [1.538, 0.888, 0.315], [3.076, 3.552, 0.315], [4.614, 6.215, 0.315], [4.614, 0.888, 0.315], [6.152, 3.552, 0.315], [7.69, 6.215, 0.315], [7.69, 0.888, 2.203], [9.227, 3.552, 2.203], [10.765, 6.215, 2.203], [1.538, 0.888, 2.203], [3.076, 3.552, 2.203], [4.614, 6.215, 2.203], [4.614, 0.888, 2.203], [6.152, 3.552, 2.203], [7.69, 6.215, 2.203], [6.152, 1.776, 2.826], [7.69, 4.44, 2.826], [9.227, 7.103, 2.826], [9.227, 1.776, 2.826], [10.765, 4.44, 2.826], [12.303, 7.103, 2.826], [3.076, 1.776, 2.826], [4.614, 4.44, 2.826], [6.152, 7.103, 2.826], [6.159, 1.781, 4.726], [7.688, 4.433, 4.727], [9.221, 7.098, 4.713], [9.228, 1.776, 4.712], [10.762, 4.445, 4.714], [12.304, 7.105, 4.728], [3.076, 1.774, 4.701], [4.622, 4.444, 4.724], [6.147, 7.096, 4.721], [7.699, 0.89, 5.368], [9.23, 3.546, 5.358], [10.759, 6.224, 5.354], [1.536, 0.885, 5.329], [3.079, 3.552, 5.315], [4.613, 6.215, 5.387], [4.616, 0.885, 5.322], [6.153, 3.558, 5.399], [7.68, 6.204, 5.364], [3.084, 3.549, 7.177], [1.542, 0.877, 7.2], [4.618, 0.878, 7.19], [9.236, 3.54, 7.248], [7.676, 6.198, 7.258], [7.706, 0.894, 7.262], [10.748, 6.231, 7.246], [4.597, 6.217, 7.296], [6.145, 3.556, 7.315], [7.702, 7.977, 7.801], [1.568, 2.645, 7.822], [9.214, 5.32, 7.855], [4.589, 2.641, 7.843], [12.269, 5.313, 7.837], [7.706, 2.672, 7.906], [0.014, 0.012, 7.907], [6.155, 0.018, 7.87], [6.138, 5.345, 7.982], [2.859, 0.192, 9.644], [1.99, 2.776, 9.662], [11.828, 5.067, 9.654], [9.458, 5.096, 9.706], [4.41, 2.233, 9.699], [6.154, 0.593, 9.685], [5.062, 7.964, 9.777], [7.617, 2.501, 9.815], [6.114, 5.616, 9.901], [8.113, 6.412, 11.229], [5.729, 3.604, 11.21], [9.64, 2.026, 11.282], [3.973, 6.16, 11.254], [10.694, 7.314, 11.935], [2.296, 0.433, 12.875], [7.508, 2.026, 12.973], [11.091, 4.104, 12.746], [7.809, 4.863, 13.61], [4.388, 3.049, 13.674], [4.636, 6.957, 13.802], [10.134, 7.476, 15.182], [10.136, 4.753, 15.227], [3.285, 0.992, 15.429], [5.645, 4.96, 15.354], [7.909, 0.826, 15.464], [10.18, 2.189, 16.08], [6.765, 6.89, 17.014], [3.295, 4.88, 16.806], [6.736, 2.951, 16.884], [9.366, 5.903, 17.689], [12.481, 7.538, 17.949], [4.458, 1.631, 17.918], [10.184, 2.222, 18.954], [5.606, 7.479, 19.486], [7.912, 3.687, 19.172], [10.305, 7.939, 19.699], [3.272, 3.615, 19.276], [5.598, 4.803, 20.116]]}, "structure_relaxed_in_r2scan": {"lattice_angstrom": [[9.227, 0.0, 0.0], [4.614, 7.991, 0.0], [-2.078, -3.263, 36.942]], "species": ["Sb", "Sb", "Sb", "Sb", "Sb", "Sb", "Sb", "Sb", "Au", "Au", "Au", "Au", "Au", "Si", "Si", "Si", "Si", "Si", "Si", "Si", "Si", "Si", "C", "C", "C", "C", "C", "C", "C", "C", "C", "Si", "Si", "Si", "Si", "Si", "Si", "Si", "Si", "Si", "C", "C", "C", "C", "C", "C", "C", "C", "C", "Si", "Si", "Si", "Si", "Si", "Si", "Si", "Si", "Si", "C", "C", "C", "C", "C", "C", "C", "C", "C", "Si", "Si", "Si", "Si", "Si", "Si", "Si", "Si", "Si", "C", "C", "C", "C", "C", "C", "C", "C", "C", "Si", "Si", "Si", "Si", "Si", "Si", "Si", "Si", "Si", "C", "C", "C", "C", "C", "C", "C", "C", "C", "Si", "Si", "Si", "Si", "Si", "Si", "Si", "Si", "Si", "C", "C", "C", "C", "C", "C", "C", "C", "C", "Si", "Si", "Si", "Si", "Si", "Si", "Si", "Si", "Si", "C", "C", "C", "C", "C", "C", "C", "C", "C", "Si", "Si", "Si", "Si", "Si", "Si", "Si", "Si", "Si", "C", "C", "C", "C", "C", "C", "C", "C", "C", "Si", "Si", "Si", "Si", "Si", "Si", "Si", "Si", "Si", "Au", "Au", "Au", "Au", "Sb", "Sb", "Sb", "Sb", "Sb", "Sb", "Sb", "Sb", "Au", "Au", "Au", "Au", "Sb", "Sb", "Sb", "Sb", "Sb", "Sb", "Sb", "Sb", "Au", "Au", "Au", "Au", "Sb"], "cartesian_positions_angstrom": [[9.967, 2.893, -15.66], [5.294, 2.811, -15.773], [13.686, 8.162, -15.527], [10.797, 8.108, -15.53], [3.138, 0.39, -12.966], [6.261, 5.373, -12.988], [12.093, 5.268, -12.972], [7.725, 2.24, -12.915], [4.732, 2.846, -12.909], [10.618, 2.767, -12.858], [4.702, 7.846, -12.815], [10.677, 7.909, -12.803], [9.146, 5.335, -12.752], [4.622, 2.682, -10.452], [1.534, 2.662, -10.426], [4.618, 7.971, -10.412], [3.082, 0.044, -10.374], [6.159, 5.33, -10.387], [10.757, 7.992, -10.397], [12.294, 5.317, -10.375], [9.22, 5.327, -10.352], [7.69, 2.625, -10.346], [3.075, 3.541, -9.776], [7.694, 6.24, -9.771], [9.223, 3.549, -9.766], [1.528, 0.895, -9.76], [4.612, 6.199, -9.759], [6.161, 3.552, -9.768], [4.624, 0.915, -9.758], [10.757, 6.211, -9.752], [7.693, 0.856, -9.733], [3.075, 3.544, -7.88], [1.533, 0.893, -7.872], [4.612, 6.205, -7.871], [6.154, 3.55, -7.873], [4.619, 0.9, -7.872], [7.692, 6.228, -7.868], [9.226, 3.549, -7.864], [7.69, 0.874, -7.858], [10.763, 6.215, -7.86], [7.691, 4.448, -7.252], [6.147, 7.104, -7.25], [4.614, 4.431, -7.247], [3.075, 1.776, -7.245], [10.765, 4.436, -7.247], [9.224, 1.774, -7.241], [9.229, 7.111, -7.245], [6.157, 1.778, -7.24], [12.305, 7.093, -7.237], [6.154, 1.778, -5.35], [7.691, 4.441, -5.354], [9.228, 7.106, -5.351], [9.227, 1.775, -5.349], [10.766, 4.438, -5.352], [12.305, 7.099, -5.347], [3.077, 1.775, -5.353], [4.614, 4.436, -5.353], [6.151, 7.105, -5.353], [7.69, 0.885, -4.718], [9.228, 3.551, -4.72], [10.765, 6.215, -4.719], [1.539, 0.888, -4.719], [3.076, 3.551, -4.72], [4.616, 6.213, -4.72], [4.616, 0.889, -4.719], [6.154, 3.553, -4.72], [7.689, 6.216, -4.722], [7.69, 0.888, -2.832], [9.227, 3.552, -2.832], [10.765, 6.215, -2.832], [1.538, 0.888, -2.832], [3.076, 3.552, -2.832], [4.614, 6.215, -2.832], [4.614, 0.888, -2.832], [6.152, 3.552, -2.832], [7.69, 6.215, -2.832], [0.0, 0.0, -2.209], [1.538, 2.664, -2.209], [3.076, 5.327, -2.209], [3.076, 0.0, -2.209], [4.614, 2.664, -2.209], [6.152, 5.327, -2.209], [6.152, 0.0, -2.209], [7.69, 2.664, -2.209], [9.227, 5.327, -2.209], [0.0, 0.0, -0.315], [1.538, 2.664, -0.315], [3.076, 5.327, -0.315], [3.076, 0.0, -0.315], [4.614, 2.664, -0.315], [6.152, 5.327, -0.315], [6.152, 0.0, -0.315], [7.69, 2.664, -0.315], [9.227, 5.327, -0.315], [7.69, 0.888, 0.315], [9.227, 3.552, 0.315], [10.765, 6.215, 0.315], [1.538, 0.888, 0.315], [3.076, 3.552, 0.315], [4.614, 6.215, 0.315], [4.614, 0.888, 0.315], [6.152, 3.552, 0.315], [7.69, 6.215, 0.315], [7.69, 0.888, 2.203], [9.227, 3.552, 2.203], [10.765, 6.215, 2.203], [1.538, 0.888, 2.203], [3.076, 3.552, 2.203], [4.614, 6.215, 2.203], [4.614, 0.888, 2.203], [6.152, 3.552, 2.203], [7.69, 6.215, 2.203], [6.152, 1.776, 2.826], [7.69, 4.44, 2.826], [9.227, 7.103, 2.826], [9.227, 1.776, 2.826], [10.765, 4.44, 2.826], [12.303, 7.103, 2.826], [3.076, 1.776, 2.826], [4.614, 4.44, 2.826], [6.152, 7.103, 2.826], [6.157, 1.782, 4.729], [7.687, 4.434, 4.729], [9.22, 7.1, 4.713], [9.229, 1.78, 4.716], [10.762, 4.448, 4.716], [12.302, 7.109, 4.729], [3.076, 1.777, 4.702], [4.622, 4.448, 4.725], [6.148, 7.099, 4.721], [7.698, 0.895, 5.37], [9.232, 3.55, 5.364], [10.756, 6.228, 5.353], [1.537, 0.89, 5.33], [3.079, 3.556, 5.312], [4.612, 6.221, 5.381], [4.612, 0.887, 5.323], [6.152, 3.558, 5.396], [7.68, 6.205, 5.358], [3.086, 3.56, 7.174], [1.546, 0.887, 7.201], [4.611, 0.888, 7.188], [9.24, 3.548, 7.261], [7.672, 6.201, 7.251], [7.702, 0.904, 7.27], [10.748, 6.24, 7.243], [4.596, 6.23, 7.29], [6.145, 3.558, 7.319], [7.699, 7.975, 7.795], [1.58, 2.658, 7.83], [9.215, 5.333, 7.858], [4.585, 2.65, 7.84], [12.268, 5.324, 7.831], [7.707, 2.681, 7.921], [0.015, 0.026, 7.9], [6.144, 0.026, 7.872], [6.13, 5.35, 7.969], [2.872, 0.151, 9.65], [2.029, 2.799, 9.671], [11.828, 5.103, 9.664], [9.451, 5.164, 9.718], [4.4, 2.262, 9.712], [6.106, 0.594, 9.689], [5.061, 7.988, 9.773], [7.6, 2.474, 9.83], [6.095, 5.61, 9.882], [8.091, 6.388, 11.268], [5.784, 3.626, 11.197], [9.652, 2.074, 11.25], [3.965, 6.224, 11.222], [10.75, 7.399, 11.951], [2.342, 0.457, 12.896], [7.529, 1.964, 12.972], [11.158, 4.124, 12.74], [7.812, 4.784, 13.618], [4.439, 3.048, 13.647], [4.712, 6.96, 13.813], [10.212, 7.378, 15.225], [10.166, 4.68, 15.228], [3.362, 0.914, 15.444], [5.668, 4.934, 15.354], [7.982, 0.771, 15.475], [10.26, 2.122, 16.088], [6.77, 6.816, 17.046], [3.372, 4.849, 16.871], [6.796, 2.911, 16.864], [9.354, 5.778, 17.706], [12.4, 7.543, 17.992], [4.494, 1.616, 17.895], [10.166, 2.093, 18.979], [5.556, 7.37, 19.505], [7.895, 3.574, 19.192], [10.2, 7.889, 19.726], [3.257, 3.503, 19.333], [5.598, 4.719, 20.087]]}}], "notes_on_the_results": {"notes": ["the search could add or remove atoms at the chemical potentials given, as if from a reservoir, and the interface energy includes what that gained; had the two crystals been their only source, with pure elements left over, the same cells would give 2.05 J/m², or less if those elements reacted in turn"]}, "run_times": ["structure search with the learned potential PET-MAD (195 atoms): 730 s on 16 vCPUs (AMD EPYC).", "r²SCAN relaxation in our DFT code (195 atoms): 375 s on 16 vCPUs (AMD EPYC).", "r²SCAN single point in our DFT code (195 atoms): 1,605 s on 16 vCPUs (Intel Xeon)."]}